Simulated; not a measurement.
{"material": "amorphous Si oxynitride with 27% N", "nominal_atomic_percent": {"N": 17.22, "O": 46.57, "Si": 36.2}, "how_its_cells_were_made": "The learned potential PET-MAD-S 1.6 cooled 6 melts of about 101 atoms (starting temperature 3800 to 4400 K) at 85 to 96 K/ps, with its pressure corrected to DFT's, to 45% of their starting temperature, and then to 300 K in a few ps. VASP, in r²SCAN+rVV10 without spin, then relaxed each glass's atoms and volume at 0 K. Springs kept the hot anions from pairing. So fast a quench leaves more disorder than a real glass has, and the composition may really crystallise or unmix.", "cell": "Number 1 of 6. One cell's values scatter about the glass's.", "atoms_in_the_cell": {"N": 18, "O": 47, "Si": 37}, "structure": {"method": "A learned potential's quench, last relaxed in r²SCAN+rVV10 by our DFT code.", "cubic_cell_side_angstrom": 11.007, "positions_angstrom": {"N": [[4.07, 7.91, 6.35], [6.28, 10.27, 4.26], [2.09, 1.58, 10.42], [3.14, 1.38, 1.64], [6.02, 4.92, 9.1], [6.58, 2.21, 10.21], [4.12, 10.93, 6.37], [8.62, 3.93, 9.58], [1.4, 7.89, 9.94], [1.45, 8.7, 2.07], [2.66, 9.19, 7.91], [1.56, 1.87, 7.8], [8.81, 1.95, 0.88], [4.74, 1.5, 4.11], [0.41, 10.57, 9.29], [4.2, 8.05, 3.1], [1.59, 6.81, 7.27], [10.24, 1.72, 6.02]], "O": [[4.78, 5.85, 4.54], [2.51, 9.49, 4.76], [10.35, 10.87, 2.23], [10.98, 8.04, 5.47], [10.6, 2.23, 9.78], [6.81, 7.78, 0.07], [2.7, 9.99, 10.67], [10.41, 8.25, 8.51], [8.32, 5.62, 7.64], [10.44, 9.11, 0.36], [6.34, 1.17, 6.29], [7.77, 1.66, 4.36], [9.95, 8.47, 3.02], [3.77, 5.12, 2.45], [8.99, 3.92, 5.0], [6.47, 7.73, 5.01], [3.7, 2.68, 6.34], [8.78, 6.67, 9.95], [4.29, 1.93, 8.72], [10.32, 5.11, 3.0], [7.02, 3.99, 0.72], [3.23, 4.21, 8.4], [5.79, 5.88, 6.76], [0.17, 5.39, 5.44], [1.98, 3.95, 1.02], [8.98, 6.6, 4.64], [10.01, 2.18, 3.4], [8.53, 9.37, 9.7], [6.85, 8.62, 2.41], [10.12, 4.35, 0.58], [2.01, 7.0, 4.34], [4.12, 4.72, 10.8], [5.95, 11.01, 8.65], [4.71, 10.48, 2.2], [8.55, 6.48, 1.63], [6.82, 7.55, 8.51], [3.9, 6.64, 8.85], [0.1, 6.62, 0.96], [4.74, 0.44, 10.8], [6.08, 1.69, 1.92], [0.4, 2.02, 1.36], [10.81, 5.61, 8.84], [6.61, 9.6, 6.79], [6.02, 6.23, 2.14], [1.98, 1.25, 5.18], [2.68, 6.6, 0.79], [8.67, 9.18, 5.21]], "Si": [[9.83, 5.21, 4.54], [3.64, 1.33, 5.43], [9.65, 8.08, 4.56], [10.06, 1.44, 2.0], [10.81, 9.34, 1.96], [5.71, 10.91, 7.08], [3.15, 2.68, 7.87], [0.82, 1.29, 9.31], [3.12, 5.08, 1.0], [9.96, 5.65, 1.53], [4.62, 1.1, 2.45], [1.84, 9.49, 9.38], [5.49, 9.32, 2.99], [3.28, 9.46, 6.25], [6.78, 6.01, 7.98], [5.24, 6.9, 5.65], [3.11, 7.49, 7.72], [4.68, 6.34, 3.02], [0.53, 7.06, 8.64], [9.21, 5.41, 9.0], [7.1, 2.33, 0.86], [4.3, 5.11, 9.25], [0.81, 1.64, 6.26], [7.74, 7.93, 9.78], [10.18, 9.38, 9.73], [1.89, 2.35, 0.94], [1.39, 7.54, 0.67], [7.07, 9.19, 5.32], [2.51, 8.36, 3.52], [7.13, 7.24, 1.57], [3.18, 0.46, 0.13], [1.0, 6.78, 5.63], [6.97, 3.87, 10.05], [9.24, 2.31, 4.81], [5.43, 1.19, 9.57], [6.35, 0.96, 4.66], [9.59, 3.07, 10.73]]}}, "density": {"method": "The volume that VASP's r²SCAN+rVV10 gave after the learned potential's quench.", "known_error": "It was 4% from the measured density (root mean square) in 45 oxide glasses and dense films.", "g_per_cm3": 2.54}, "thermal_conductivity": {"method": "Calculated by the harmonic theory of Allen and Feldman, in r²SCAN+rVV10 without spin, by our plane-wave PAW DFT code. That relaxed the cell's atoms again at its volume, to 0.003 eV/Å, and found its force constants by perturbation theory, at 500 eV and Γ. They were interpolated to 4×4×4 wavevectors, with the long-ranged forces of the Born charges. A mode's diffusivity sums its couplings to the others by the heat flux, and we gave that sum's delta function a Gaussian's standard deviation of 1.6 meV, which is four spacings of the lower half of the modes. The modes have Bose–Einstein statistics, and the structure is frozen at every temperature. Anharmonicity, the long free paths of sound waves, any electrons' heat and a film's interfaces are left out.", "known_error": "It usually reads low, and it failed its check on films. For about 55 bulk oxide glasses at room temperature, it gave a median 0.8 of the measured value, and 0.65 to 1.1 for eight in ten. About a quarter of those were measured as diffusivities, which we multiplied by our own heat capacities. For 19 oxide and nitride films the median was 0.8 too, but that range was 0.5 to 1.6, and it predicted the changes between one laboratory's films no better than assuming none. In–Zn and In–Ga–Zn oxides read 0.45 to 0.75, and no oxide of Hf or Zr could be checked. Other temperatures are nearly unchecked, and the cold values can be much lower still, as Si₃N₄'s was at 100 K.", "at_300_k_w_per_m_k": 1.03, "along_x_y_and_z_at_300_k_w_per_m_k": [1.12, 0.957, 1.03], "by_temperature_w_per_m_k": {"100 K": 0.44, "150 K": 0.658, "200 K": 0.819, "250 K": 0.941, "300 K": 1.03, "400 K": 1.16, "500 K": 1.24, "600 K": 1.3}}, "dielectric_response": {"method": "Perturbation theory in r²SCAN+rVV10 by our DFT code, on a shifted 2×2×2 mesh, with the ions' part from the harmonic modes at Γ. One soft mode can dominate that part in a cell.", "known_error": "These weren't themselves checked against measurements. In 356 oxide cells both constants were a median 2% above those of a method in VASP, whose static constant erred by about 25% against measured oxides. That one was 1.6 to 1.8 times too high for five of nine films with much La or Zr, and only 0.4 to 0.6 of the four highest measured constants, those of Nb₂O₅, SrTa₂O₆, LaLuO₃ and a bismuth borate.", "electronic_dielectric_constant": 2.66, "static_dielectric_constant": 5.0, "mean_born_charges_e": {"N": -2.06, "O": -1.73, "Si": 3.2}}, "run_times": ["r²SCAN+rVV10 relaxation, perturbation theory with a field and Allen–Feldman sums in our DFT code (102 atoms): 443 s on 16 vCPUs (AMD EPYC)."]}